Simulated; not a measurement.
{"material": "amorphous SiO₂/largely crystalline HfO₂ with an oxide layer of 50% La and 50% Lu", "family": "dipole layers between amorphous silica and largely crystalline hafnia", "design": {"dopant": "La", "codopant": "Lu", "share": 50}, "added_cations_1e14_per_cm2": {"La": 3.63, "Lu": 3.63}, "method": "Learned potentials made this structure. NEP89 quenched the two films, and PET-MAD relaxed them, and then, with every mass set to 25 u, melted the middle of the stack at 5000 K, held it at 3200 K for 4.5 ps, cooled it to 1400 K in 9 ps and then to 100 K, and relaxed it. r²SCAN at 500 eV (PAW, Γ point, dipole correction) then relaxed it for up to 12 steps, towards 0.12 eV/Å. Atoms tagged 0 stayed where the potentials put them, and those tagged 2 moved as one body. The undoped stacks' and crystalline oxides' values were calculated beforehand in the DFT code, with the same PAW files. A threshold shift is the vacuum step of a blank, which is the same stack with a layer of HfO₂, less this stack's.", "check_against_measurements": "This method missed its check: for six elements, differences between mean shifts were 0.32 V off, where 0.25 was allowed and predicting no change gives 0.44. That supports a large change's direction, and not its size. The other quantities are unchecked. No measured shift was compared for Lu.", "limits": "There is no silicon channel, gate metal or fixed charge, and the layer was put at the interface by hand. The potentials have no explicit long-range electrostatics. PET-MAD's energies favour large dipoles more than r²SCAN's do, so it probably exaggerates differences between layers. The slab's free faces can set its gap. The melt's height is fixed by an assumed volume for each oxide, which the added thickness mostly repeats.", "note": "This is one small glass. Its step scatters from glass to glass by 0.6 to 1.2 V, depending on the layer, so only the mean of many is a prediction. A state's shares are as the DFT code divides it among the atoms, and another division would give other shares.", "zero_of_the_shifts": "The blank only adds HfO₂ to HfO₂, which should shift nothing, yet its vacuum step lies 0.26 ± 0.05 V from that of the stack with no layer, for an unknown cause. So the zero of these shifts is unsure by about that much, and those from the blank were mostly more negative than the measured ones.", "threshold_shift_of_all_cells_V": {"mean": -0.413, "standard_error": 0.068, "cells": 128, "mean_from_the_stack_with_no_layer": -0.148}, "r2SCAN": {"vacuum_step_hafnia_less_silica_eV": -1.885, "slab_gap_eV": 4.096, "highest_filled_state_shares": {"Si": 0.0, "O": 0.92, "Hf": 0.03, "La": 0.0, "Lu": 0.04}, "lowest_empty_state_shares": {"Si": 0.0, "O": 0.39, "Hf": 0.6, "La": 0.0, "Lu": 0.0}, "threshold_shift_V": -0.198, "largest_force_left_eV_per_angstrom": 0.294, "dopants": {"La": {"effective_coordination_number": 5.26, "oxygen_bond_angstrom": 2.415, "share_of_its_oxygens_on_Si": 0.38, "share_of_its_oxygens_on_Hf": 0.44}, "Lu": {"effective_coordination_number": 4.97, "oxygen_bond_angstrom": 2.186, "share_of_its_oxygens_on_Si": 0.56, "share_of_its_oxygens_on_Hf": 0.44}}, "Si_O_Si_bridges": 41, "oxygens_on_one_Si": 14, "O_O_bonds": 0}, "structure_from_the_learned_potentials": {"cell_angstrom": [10.5, 10.5, 29.0], "elements": "Si Si Si O O Si O Si O O O O O Si O Si O Si O O O Si O O Si O O O O O Si Si Si O Si Si O Si O O O O Si O Si O O O O O Si Si O O O Si Si O O O Si O O Si O O O O O O O O Hf O O O Hf O O O O O O O O O O O Hf Hf O O O O Hf O Hf Hf Hf Hf Hf O O O O Hf O Hf O Hf Hf O O O O Hf O O Hf O Hf Hf Hf O O Hf Hf O Hf Hf O O O O Hf O O O O O O O O O La O Lu La O O O O O O O O La Lu O O O La Lu Lu", "tags": "10000010011110101010001000001111110011000001101000111111111011110110100012221221221222211111122111212121121212221121112221122111221221211122122111111111111111111111", "positions_angstrom": [[8.088, 5.989, 13.314], [4.351, 6.326, 8.665], [2.448, 8.462, 7.816], [2.838, 4.144, 5.976], [7.627, 9.33, 5.118], [5.653, 1.527, 7.566], [5.067, 0.86, 8.878], [7.677, 0.293, 5.813], [6.146, 0.677, 6.246], [2.357, 4.386, 10.206], [8.522, 6.754, 14.685], [4.01, 6.34, 10.253], [3.923, 4.622, 12.31], [7.079, 5.138, 5.919], [6.976, 3.081, 10.992], [1.261, 4.443, 6.226], [0.236, 5.803, 9.848], [0.442, 7.311, 6.167], [5.161, 9.257, 10.326], [1.574, 8.473, 6.433], [0.241, 3.421, 5.425], [9.214, 2.897, 5.741], [0.178, 3.12, 10.235], [8.537, 1.519, 5.082], [8.112, 7.9, 5.749], [5.745, 7.101, 8.507], [7.882, 7.853, 7.37], [10.353, 6.924, 7.618], [2.839, 0.735, 13.362], [9.088, 1.941, 12.078], [0.202, 7.273, 9.17], [7.853, 1.755, 10.987], [8.509, 7.45, 10.91], [6.863, 0.552, 11.46], [7.291, 6.694, 8.359], [4.309, 4.074, 6.655], [5.513, 9.424, 12.978], [6.225, 9.574, 11.532], [3.362, 9.729, 8.164], [4.557, 2.524, 6.967], [8.149, 4.062, 5.357], [8.451, 0.153, 7.231], [8.473, 1.536, 8.099], [9.704, 8.156, 10.086], [4.145, 10.245, 9.525], [7.405, 5.312, 7.51], [1.502, 8.233, 9.119], [3.285, 7.091, 7.731], [7.002, 2.208, 8.169], [9.685, 7.836, 5.314], [6.343, 9.502, 16.603], [0.145, 2.228, 11.631], [7.865, 6.44, 9.819], [7.584, 8.432, 16.855], [0.778, 2.975, 12.922], [1.97, 7.619, 13.042], [2.28, 0.087, 11.966], [8.73, 1.267, 9.671], [0.797, 7.888, 14.121], [4.376, 4.826, 8.089], [3.043, 5.452, 11.226], [9.047, 6.576, 12.147], [3.194, 0.379, 10.65], [0.907, 4.374, 9.483], [0.984, 4.418, 7.846], [2.5, 8.182, 16.448], [7.454, 8.543, 11.394], [9.368, 2.627, 7.339], [1.906, 6.39, 11.935], [7.318, 6.586, 5.184], [1.026, 5.926, 5.588], [5.529, 4.662, 5.729], [1.4, 9.996, 19.741], [3.759, 6.434, 22.095], [6.246, 1.188, 23.854], [3.759, 9.934, 22.097], [6.408, 3.033, 19.759], [6.288, 6.434, 21.898], [1.041, 6.43, 21.919], [7.58, 4.697, 20.022], [6.245, 4.686, 23.852], [3.447, 1.18, 23.915], [8.074, 10.263, 18.798], [8.686, 8.182, 23.918], [1.001, 4.681, 23.875], [6.246, 8.191, 23.848], [9.016, 2.927, 22.103], [10.483, 3.053, 18.266], [6.386, 9.785, 19.837], [3.606, 8.093, 18.078], [5.41, 9.592, 18.016], [2.67, 3.119, 18.14], [5.094, 4.721, 20.272], [6.288, 9.941, 21.894], [2.298, 6.431, 23.498], [0.062, 9.756, 18.134], [1.201, 6.417, 19.744], [9.049, 4.541, 18.61], [10.133, 1.179, 22.398], [9.473, 1.186, 18.176], [7.539, 9.932, 23.482], [2.386, 8.122, 19.729], [1.043, 9.932, 21.917], [1.161, 4.267, 15.258], [2.413, 4.728, 20.116], [2.298, 2.93, 23.498], [5.053, 6.474, 18.275], [10.13, 4.679, 22.4], [7.635, 8.144, 20.101], [7.539, 6.432, 23.485], [2.298, 9.931, 23.499], [9.015, 9.93, 22.101], [7.895, 6.424, 18.34], [5.467, 1.155, 20.075], [6.29, 2.93, 21.895], [1.362, 2.939, 19.758], [2.484, 1.242, 19.938], [8.67, 4.649, 16.583], [7.538, 2.928, 23.484], [3.446, 8.181, 23.914], [4.877, 4.684, 22.379], [3.822, 4.72, 18.637], [6.413, 6.468, 19.809], [1.043, 2.926, 21.916], [3.761, 2.933, 22.099], [9.05, 8.288, 18.683], [7.47, 6.31, 16.304], [10.349, 6.572, 18.167], [4.876, 8.185, 22.376], [4.878, 1.184, 22.378], [2.744, 10.042, 18.134], [1.002, 8.183, 23.875], [8.685, 4.678, 23.916], [5.799, 5.969, 15.509], [10.132, 8.182, 22.4], [2.504, 6.18, 18.025], [10.369, 8.181, 20.258], [10.427, 1.133, 20.085], [1.002, 1.183, 23.875], [8.688, 1.178, 23.917], [10.366, 4.752, 20.224], [9.016, 6.431, 22.106], [3.445, 4.683, 23.913], [5.109, 8.205, 20.252], [1.621, 10.206, 15.883], [6.534, 6.205, 12.833], [6.064, 4.014, 12.58], [9.695, 3.132, 14.858], [3.474, 1.131, 15.958], [5.231, 3.222, 18.184], [2.201, 8.986, 12.182], [10.102, 1.192, 16.263], [0.87, 0.776, 11.54], [5.217, 8.868, 15.621], [5.176, 2.564, 13.825], [6.619, 0.464, 16.023], [1.04, 6.41, 15.935], [5.038, 0.565, 14.491], [8.125, 4.382, 13.548], [3.21, 7.097, 13.946], [8.025, 2.598, 18.647], [2.883, 3.175, 14.011], [3.922, 1.375, 18.108], [5.197, 7.428, 14.051]]}, "structure_after_r2SCAN": {"cell_angstrom": [10.5, 10.5, 29.0], "elements": "Si Si Si O O Si O Si O O O O O Si O Si O Si O O O Si O O Si O O O O O Si Si Si O Si Si O Si O O O O Si O Si O O O O O Si Si O O O Si Si O O O Si O O Si O O O O O O O O Hf O O O Hf O O O O O O O O O O O Hf Hf O O O O Hf O Hf Hf Hf Hf Hf O O O O Hf O Hf O Hf Hf O O O O Hf O O Hf O Hf Hf Hf O O Hf Hf O Hf Hf O O O O Hf O O O O O O O O O La O Lu La O O O O O O O O La Lu O O O La Lu Lu", "tags": "10000010011110101010001000001111110011000001101000111111111011110110100012221221221222211111122111212121121212221121112221122111221221211122122111111111111111111111", "positions_angstrom": [[7.88, 6.283, 13.245], [4.351, 6.326, 8.665], [2.448, 8.462, 7.816], [2.838, 4.144, 5.976], [7.627, 9.33, 5.118], [5.653, 1.527, 7.566], [5.072, 0.87, 8.88], [7.677, 0.293, 5.813], [6.146, 0.677, 6.246], [2.34, 4.418, 10.173], [7.855, 7.265, 14.536], [3.999, 6.396, 10.234], [3.93, 4.695, 12.228], [7.079, 5.138, 5.919], [7.045, 3.149, 10.855], [1.261, 4.443, 6.226], [0.203, 5.814, 9.852], [0.442, 7.311, 6.167], [5.107, 9.301, 10.352], [1.574, 8.473, 6.433], [0.241, 3.421, 5.425], [9.214, 2.897, 5.741], [0.161, 3.127, 10.208], [8.537, 1.519, 5.082], [8.112, 7.9, 5.749], [5.745, 7.101, 8.507], [7.882, 7.853, 7.37], [10.353, 6.924, 7.618], [2.881, 0.803, 13.304], [9.068, 1.999, 12.066], [0.207, 7.28, 9.162], [7.849, 1.787, 10.962], [8.511, 7.573, 10.857], [6.782, 0.66, 11.506], [7.291, 6.694, 8.359], [4.309, 4.074, 6.655], [5.531, 9.441, 12.981], [6.203, 9.638, 11.515], [3.362, 9.729, 8.164], [4.557, 2.524, 6.967], [8.149, 4.062, 5.357], [8.451, 0.153, 7.231], [8.473, 1.536, 8.099], [9.727, 8.219, 10.036], [4.119, 10.277, 9.515], [7.405, 5.312, 7.51], [1.523, 8.216, 9.125], [3.285, 7.091, 7.731], [7.002, 2.208, 8.169], [9.685, 7.836, 5.314], [6.707, 9.831, 16.427], [0.124, 2.273, 11.619], [7.887, 6.49, 9.821], [7.986, 8.884, 16.798], [0.784, 3.067, 12.868], [1.978, 7.662, 12.952], [2.269, 0.148, 11.928], [8.714, 1.231, 9.671], [0.784, 7.827, 14.016], [4.376, 4.826, 8.089], [3.024, 5.501, 11.164], [8.987, 6.802, 12.187], [3.158, 0.463, 10.605], [0.881, 4.391, 9.47], [0.984, 4.418, 7.846], [2.823, 8.736, 16.163], [7.473, 8.706, 11.26], [9.368, 2.627, 7.339], [1.897, 6.446, 11.857], [7.318, 6.586, 5.184], [1.026, 5.926, 5.588], [5.529, 4.662, 5.729], [1.904, 10.509, 19.542], [4.284, 6.995, 21.902], [6.771, 1.749, 23.661], [4.284, 10.495, 21.904], [6.885, 3.562, 19.575], [6.813, 6.996, 21.704], [1.566, 6.991, 21.726], [8.088, 5.209, 19.864], [6.77, 5.247, 23.659], [3.971, 1.741, 23.722], [8.554, 10.811, 18.61], [9.211, 8.743, 23.725], [1.525, 5.242, 23.682], [6.771, 8.752, 23.654], [9.54, 3.488, 21.91], [10.965, 3.611, 18.073], [6.868, 10.337, 19.641], [4.084, 8.692, 17.671], [5.865, 10.274, 17.827], [3.167, 3.726, 17.884], [5.598, 5.27, 20.056], [6.813, 10.502, 21.7], [2.822, 6.992, 23.305], [0.546, 10.308, 17.957], [1.759, 6.999, 19.556], [9.523, 5.094, 18.442], [10.658, 1.74, 22.205], [9.938, 1.726, 18.079], [8.064, 10.493, 23.289], [2.917, 8.683, 19.5], [1.567, 10.493, 21.724], [1.326, 4.542, 15.103], [2.952, 5.3, 19.857], [2.822, 3.491, 23.305], [5.794, 6.991, 18.019], [10.655, 5.24, 22.207], [8.165, 8.726, 19.936], [8.063, 6.993, 23.292], [2.822, 10.492, 23.306], [9.54, 10.491, 21.908], [8.469, 6.961, 18.24], [5.958, 1.706, 19.928], [6.815, 3.491, 21.702], [1.868, 3.536, 19.537], [2.963, 1.808, 19.651], [8.817, 5.198, 16.462], [8.063, 3.49, 23.291], [3.971, 8.742, 23.721], [5.402, 5.245, 22.186], [4.394, 5.268, 18.366], [6.988, 7.029, 19.666], [1.568, 3.487, 21.723], [4.286, 3.494, 21.906], [9.529, 8.807, 18.476], [7.356, 6.667, 16.378], [10.914, 7.092, 17.992], [5.401, 8.746, 22.183], [5.403, 1.745, 22.185], [3.204, 10.551, 17.896], [1.527, 8.744, 23.682], [9.209, 5.24, 23.723], [5.701, 5.965, 15.603], [10.656, 8.743, 22.207], [3.146, 6.787, 17.802], [10.89, 8.738, 20.065], [10.927, 1.69, 19.939], [1.527, 1.744, 23.682], [9.213, 1.739, 23.724], [10.888, 5.304, 20.043], [9.541, 6.992, 21.913], [3.97, 5.244, 23.72], [5.651, 8.735, 20.06], [1.823, 10.71, 15.752], [6.369, 6.364, 12.612], [6.104, 4.167, 12.363], [9.778, 3.577, 14.743], [3.748, 1.568, 15.74], [5.746, 3.716, 17.973], [2.2, 9.05, 12.138], [10.386, 1.7, 16.123], [0.839, 0.815, 11.556], [5.518, 8.803, 15.884], [5.258, 2.737, 13.583], [6.84, 0.604, 15.487], [1.573, 6.685, 15.836], [5.156, 0.806, 14.189], [8.052, 4.695, 13.519], [3.24, 7.172, 13.874], [8.508, 3.124, 18.497], [2.944, 3.349, 13.926], [4.356, 1.911, 17.855], [5.264, 7.489, 14.1]]}, "run_times": ["melt and quench of 2 cells with the learned potential PET-MAD, 64 runs (164 atoms): 2,017 to 5,329 s each on 4 vCPUs (AMD EPYC, Intel Xeon).", "r²SCAN relaxation, 128 runs (164 atoms): 129 to 757 s each on 16 vCPUs (AMD EPYC, Intel Xeon).", "HSE06 single point, 4 runs (164 atoms): 446 to 732 s each on 16 vCPUs (AMD EPYC, Intel Xeon)."]}